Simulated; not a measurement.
{"formula": "MgNi12Ga3", "space_group": "P4/mmm", "property": "orbital make-up of the electronic states", "method": {"name": "r²SCAN, with Löwdin's projections of the states", "program": "our DFT code", "known_error": "In our tests on 61 crystals, our DFT code and VASP agreed within 0.05 eV on a centre and 1 point on a share nine times in ten, but another choice of orbitals often changes a share by 10 to 60% of itself, and typically moves a centre by 0.1 eV, or by 0.3 for an early metal's d and 0.7 for a metal's p."}, "notes": ["Our DFT code projects the states on free atoms' orbitals, made orthogonal by Löwdin's method, and our own script averages over energy, so counts and shares are approximate.", "A shell's centre is the mean energy of the middle 80% of its filled states, over all its element's atoms, and its marks are the means around their 10% and 90% points. Its count includes its share of the bonds, so a formally empty shell has one too.", "Energies are from the Fermi level, and states are counted down to −12 eV, or −17 for Ga 4s and Ga 4p. A shell may have gaps between its marks, so its centre is a mean and needn't be a level. Weight in a distant band can pull a mark far out, and the centre too.", "Densities of states are of both spins, and are converged to about 5%, except beside narrow peaks and in dips. Those at the Fermi level are averaged over about 0.1 eV, so beside a steep edge they take in its tail.", "The rest of the states lies in shells that aren't named, such as most elements' outer s, or in no orbital, as between the atoms. Most metals' empty p shells aren't projected on, so their neighbours' counts and shares take in part of that weight.", "The remaining notes are on the crystal's structure and ground state.", "r²SCAN can give a metal moments that are too large, or that the real one lacks, and can choose the wrong order."], "structure": {"cell": {"a": 3.558, "c": 14.199}, "sites": [["Mg", "1a", 0, 0, 0], ["Ni", "1c", 0.5, 0.5, 0], ["Ni", "1d", 0.5, 0.5, 0.5], ["Ni", "2h", 0.5, 0.5, 0.2529], ["Ni", "4i", 0, 0.5, 0.1301], ["Ni", "4i", 0, 0.5, 0.376], ["Ga", "1b", 0, 0, 0.5], ["Ga", "2g", 0, 0, 0.2523]], "relaxed_in": "r²SCAN", "starting_structure": "a calculated one, made by putting other elements into a structure from the Materials Project or the Crystallography Open Database and relaxing it with the learned potential PET-OMat"}, "values": {"filled_shells": {"Ni 3d": {"electrons_per_atom": 8.9, "centre_eV": -1.93, "lower_mark_eV": -3.7, "upper_mark_eV": -0.7}, "Ga 4s": {"electrons_per_atom": 1.3, "centre_eV": -7.43, "lower_mark_eV": -9.8, "upper_mark_eV": -2.1}, "Ga 4p": {"electrons_per_atom": 2.5, "centre_eV": -4.34, "lower_mark_eV": -7.4, "upper_mark_eV": -1.8}}, "states_at_the_fermi_level_per_eV_per_atom": 0.51, "mean_states_per_eV_per_atom_in_ranges_from_the_fermi_level": {"−1.5 to 0 eV": 2.0, "−0.3 to 0 eV": 0.59, "0 to 0.3 eV": 0.61, "0 to 1.5 eV": 0.43}, "shares_at_the_fermi_level_percent": {"Ni 3d": 79, "Ga 4p": 5, "Ga 4s": 4, "the rest": 12}, "states_at_the_fermi_level_per_eV_per_atom_of_its_element": {"Ni 3d": 0.54, "Ga 4s": 0.12, "Ga 4p": 0.13}}, "ground_state": {"method": "r²SCAN", "program": "our DFT code", "energy_above_hull_meV_per_atom": 23, "magnetic_order": "ferromagnetic"}, "notes_on_the_results": {"notes": ["Within 1.5 eV of the Fermi level the density of states, per eV and atom and averaged over about 0.1 eV, is highest (2.95) at −1.10 eV. It stays above half of that from −1.98 to −0.48 eV, which reaches beyond those 1.5 eV. Within 1.5 eV of the Fermi level it is lowest (0.29) at +0.80 eV."]}, "run_times": {"this_property": ["Our DFT code, r²SCAN single point with density of states (16 atoms, 300 k-points, 1,620-point k-mesh for the density of states, spin-polarised): 48 s on 16 vCPUs (AMD EPYC)."]}}